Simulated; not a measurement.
{"formula": "NaAlSe2", "space_group": "C2/c", "property": "effective masses", "method": {"name": "r²SCAN without spin–orbit coupling or phonons, as the bare bands' conductivity masses, averaged over each edge's carriers at 300 K", "program": "The DFT code and BoltzTraP2 26.3.1", "known_error": "In our tests against HSE06 with spin–orbit coupling, r²SCAN's mean masses were 8% off for the electrons of 12 semiconductors and 13% off for the holes of nine, which were mostly too light."}, "notes": ["A carrier's mass is the harmonic mean over directions.", "The distance to the next band is the least at one k-point, among the states within 0.1 eV of the edge.", "The remaining notes are on the crystal's structure and ground state.", "The gap in r²SCAN is typically 20 to 30% too narrow, by our tests."], "caution": "The crystal's structure or ground state is in some doubt; see the notes after the results.", "structure": {"cell": {"a": 10.816, "b": 10.695, "c": 14.115, "beta": 101.3}, "sites": [["Na", "8f", 0.0627, 0.2143, 0.383], ["Na", "8f", 0.2245, 0.4359, 0.1267], ["Al", "8f", 0.096, 0.1832, 0.652], ["Al", "8f", 0.148, 0.4309, 0.8506], ["Se", "4e", 0, 0.4369, 0.25], ["Se", "4e", 0, 0.9548, 0.25], ["Se", "8f", 0.0557, 0.3034, 0.9558], ["Se", "8f", 0.207, 0.0673, 0.5495], ["Se", "8f", 0.2455, 0.193, 0.2483]], "relaxed_in": "r²SCAN", "starting_structure": "a measured one from the Crystallography Open Database"}, "values": {"electron_mass_mₑ": 0.25, "electron_masses_by_direction_mₑ": {"at 2° from the normal to the ab plane": 0.28, "across that direction": 0.23}, "electron_density_of_states_mass_mₑ": 0.24, "effective_density_of_conduction_states_at_300_K_per_cm3": 3e+18, "conduction_bottom_at": "Γ", "distance_to_the_next_conduction_band_eV": 0.22, "hole_mass_mₑ": 1.8, "hole_masses_by_direction_mₑ": {"along a": 1.2, "along b": 1.3, "normal to the ab plane": 48}, "hole_density_of_states_mass_mₑ": 3.3, "effective_density_of_valence_states_at_300_K_per_cm3": 1.5e+20, "valence_top_at": "Γ", "distance_to_the_next_valence_band_eV": 0.0}, "ground_state": {"method": "r²SCAN", "program": "dft", "energy_above_hull_meV_per_atom": 0, "magnetic_order": "none"}, "notes_on_the_results": {"notes": ["The remaining notes are on the crystal's structure and ground state.", "The crystal's relaxation moved far from the starting structure."]}, "run_times": {"this_property": ["r²SCAN single point with band energies, 6 runs (32 atoms, 16 k-points): from 16 s (bands at 23 k-points) to 2.4 min (bands at 320 k-points) on 16 vCPUs (AMD EPYC), summing to 8.7 min.", "BoltzTraP2, band interpolation and Boltzmann transport (32 atoms, 13 bands, 553 irreducible k-points): 10 s on 4 vCPUs (Intel Xeon).", "Together these used 2.3 vCPU-hours."]}}